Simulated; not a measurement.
{"material": "NiGa on GaSb(001)", "family": "semiconductors under one contact", "design": {"semiconductor": "GaSb", "face": "(001)", "contact": "NiGa"}, "name": "NiGa on GaSb(001)", "semiconductor": "GaSb", "semiconductor_face": "(001)", "contact": "NiGa", "contact_structure": "CsCl type", "contact_space_group": "Pm-3m", "spin": "none, so any magnetic order is left out", "terminating_element": null, "segregated_element": null, "method": "Periodic cells of alternating semiconductor and contact, each with two interfaces and its own orientation of the contact, which takes the strain. The learned potential PET-MAD chose each cell's endings and arrangement. Our DFT code then relaxed all but the semiconductor's middle in r²SCAN (PAW, 480 eV). A barrier joins r²SCAN's Fermi level to the bulk's HSE06 band edges through the electrostatic potential in that middle, with spin–orbit coupling in the valence edge. It and the interface energy are means of the cell's two interfaces. The interface energy is against the bulk semiconductor and the strained contact, whose strain energy is the learned potential's, at the chemical potentials given, which are in the middle of any range that is left free, and against the pure element for any added atoms. That with no reservoir has each cell at the potentials that favour it least, of those that the two crystals allow. A relaxation has settled once its forces are under 0.12 eV/Å and the next step promises under 0.03 eV, or once they are under 0.35 eV/Å and two steps have gained under 0.03 eV.", "check_against_measurements": {"summary": "The calculated electron barriers were compared with 84 published values, for cleanly laid metals and a few silicides on 16 semiconductors, and their difference between two semiconductors under one contact was 0.42 eV off (root mean square), or 0.38 eV without two partly finished cases. Diamond, SiC, GaN and ZnO were then set aside, as their barriers had been 0.6 to 1.2 eV off in separate checks of changing the contact, and on the other eleven it was 0.30 eV off, against 0.58 eV for predicting none, with barriers that were 0.16 eV too low on average, and nearly 0.4 eV on ZnS, ZnTe and CdTe. The difference between two contacts on one III–V crystal was worse than predicting none, and so was that between two nitrides or other such compounds on Si or Ge. On Ge, counting a later comparison, six of the seven contacts that were calculated under 0.35 eV measure 0.49 to 0.60. The ordered alloys, InAs, GaSb, AlSb, AlP, BP, BAs, BeTe, CdSe, the polar faces of CdS, compound contacts on any of these but Si and Ge, hole barriers, interface energies and the effect of changing the face are unchecked.", "properties": {"electron barrier": {"bar": "missed, with an error in a change of 0.42 eV, against a bar of 0.40 and 1.50 for predicting no change, once two partly finished cases are counted", "least_change_taken_as_resolved": "0.45 eV"}}, "failed": {"a barrier's change between two contacts on one III–V crystal": "an error in a change of 0.22 eV, against a bar of 0.40 and 0.17 for predicting no change", "a barrier's change between two nitrides or other such compounds on Si or Ge": "an error in a change of 0.36 eV, against a bar of 0.40 and 0.26 for predicting no change"}}, "notes": ["every interface is clean and at 0 K; the search lets the outer 3 to 4 Å of each crystal mix, which for a reactive metal can take up most or all of the contact, as that may be only 11 Å thick", "the search is short and can miss the lowest arrangement, and the barriers have no image lowering or band bending", "the k-mesh is shifted to leave out the zone's centre, so states at a band's very edge aren't sampled; a negative barrier means that the Fermi level lies in the band, and its size is rough", "VASP supplied the band edges' small steps from the k-mesh to the true extrema, and the spin–orbit shift"], "electron_barrier_eV": 0.42, "hole_barrier_eV": 0.12, "hse06_band_gap_eV": 0.54, "interface_energy_J_per_m2": 0.8, "interface_energy_with_no_reservoir_J_per_m2": 0.92, "values_are": "means over the cells", "cells_without_a_result": 0, "barrier_standard_error_eV": 0.07, "barrier_standard_error_is": "from the 0.14 eV by which such a contact's cells usually scatter", "chemical_potentials_against_the_elements_eV": {"Ga": -0.23, "Sb": -0.23, "Ni": -0.49}, "cells": [{"contact_face": "(100)", "contact_strains_percent": [0.4, 0.4], "area_angstrom2": 75.2, "formula": "Ga73Ni38Sb28", "electron_barrier_eV": 0.43, "hole_barrier_eV": 0.11, "interface_energy_J_per_m2": 0.83, "k_mesh": [4, 4, 1], "largest_force_eV_per_angstrom": 0.065, "relaxation_settled": true, "thickest_mixed_layer_angstrom": 0.0, "contact_atoms": 83, "contact_atoms_over_3.6_angstrom_from_the_semiconductors": 63, "structure_from_the_learned_potential": {"lattice_angstrom": [[8.672, 0.0, 0.0], [0.0, 8.672, 0.0], [-3.255, -1.1, 35.648]], "species": ["Ga", "Ga", "Ga", "Ga", "Ga", "Ga", "Ga", "Ga", "Ga", "Ni", "Ni", "Ni", "Ni", "Ni", "Ni", "Ni", "Ni", "Ni", "Ga", "Ga", "Ga", "Ga", "Ga", "Ga", "Ga", "Ga", "Ga", "Ni", "Ga", "Ga", "Sb", "Sb", "Sb", "Sb", "Ga", "Ga", "Ga", "Ga", "Sb", "Sb", "Sb", "Sb", "Ga", "Ga", "Ga", "Ga", "Sb", "Sb", "Sb", "Sb", "Ga", "Ga", "Ga", "Ga", "Sb", "Sb", "Sb", "Sb", "Ga", "Ga", "Ga", "Ga", "Sb", "Sb", "Sb", "Sb", "Ga", "Ga", "Ga", "Ga", "Sb", "Sb", "Sb", "Sb", "Ga", "Ga", "Ga", "Ga", "Sb", "Sb", "Sb", "Sb", "Ga", "Ga", "Ni", "Ga", "Ga", "Ga", "Ga", "Ga", "Ga", "Ga", "Ga", "Ga", "Ni", "Ni", "Ni", "Ni", "Ni", "Ni", "Ni", "Ni", "Ni", "Ga", "Ga", "Ga", "Ga", "Ga", "Ga", "Ga", "Ga", "Ga", "Ni", "Ni", "Ni", "Ni", "Ni", "Ni", "Ni", "Ni", "Ni", "Ga", "Ga", "Ga", "Ga", "Ga", "Ga", "Ga", "Ga", "Ga", "Ni", "Ni", "Ni", "Ni", "Ni", "Ni", "Ni", "Ni", "Ni"], "cartesian_positions_angstrom": [[4.664, 2.171, -15.758], [4.696, 5.104, -15.763], [4.695, 7.918, -15.765], [1.778, 5.062, -15.745], [1.778, 7.961, -15.748], [7.63, 7.954, -15.738], [7.629, 5.07, -15.733], [7.627, 2.17, -15.698], [1.804, 2.171, -15.676], [6.122, 3.619, -14.418], [6.123, 0.725, -14.418], [6.2, 6.511, -14.37], [3.261, 3.716, -14.323], [3.26, 0.63, -14.319], [3.163, 6.512, -14.322], [0.432, 6.512, -14.223], [0.369, 3.661, -14.185], [0.368, 0.685, -14.184], [4.635, 2.175, -12.954], [4.701, 5.096, -12.917], [4.703, 7.924, -12.915], [1.792, 2.176, -12.895], [7.591, 5.037, -12.877], [7.59, 7.982, -12.877], [7.54, 2.174, -12.839], [1.858, 5.077, -12.746], [1.859, 7.942, -12.744], [6.184, 6.507, -11.662], [5.996, 2.17, -10.821], [3.083, 2.167, -10.772], [2.218, 4.57, -10.048], [2.218, 8.441, -10.044], [6.492, 8.402, -9.977], [6.495, 4.612, -9.977], [0.033, 4.371, -8.494], [0.032, 8.641, -8.494], [4.346, 8.562, -8.419], [4.346, 4.449, -8.422], [4.338, 6.505, -6.808], [4.328, 2.17, -6.974], [0.011, 6.505, -6.899], [0.002, 2.17, -6.966], [6.504, 2.168, -5.366], [6.504, 6.504, -5.366], [2.168, 2.168, -5.366], [2.168, 6.504, -5.366], [6.504, 4.336, -3.833], [6.504, 8.672, -3.833], [2.168, 4.336, -3.833], [2.168, 8.672, -3.833], [0.0, 0.0, -2.3], [0.0, 4.336, -2.3], [4.336, 0.0, -2.3], [4.336, 4.336, -2.3], [0.0, 2.168, -0.766], [0.0, 6.504, -0.766], [4.336, 2.168, -0.766], [4.336, 6.504, -0.766], [2.168, 6.504, 0.766], [2.168, 2.168, 0.766], [6.504, 6.504, 0.766], [6.504, 2.168, 0.766], [2.168, 8.672, 2.3], [2.168, 4.336, 2.3], [6.504, 8.672, 2.3], [6.504, 4.336, 2.3], [4.336, 4.336, 3.833], [4.336, 0.0, 3.833], [0.0, 4.336, 3.833], [0.0, 0.0, 3.833], [4.336, 6.504, 5.366], [4.336, 2.168, 5.366], [0.0, 6.504, 5.366], [0.0, 2.168, 5.366], [6.518, 2.196, 6.935], [6.562, 6.507, 6.891], [2.154, 2.197, 6.934], [2.109, 6.512, 6.894], [6.766, 8.661, 8.435], [1.906, 8.665, 8.438], [1.942, 4.371, 8.506], [6.73, 4.372, 8.507], [4.334, 5.229, 9.249], [4.336, 8.183, 9.308], [8.67, 8.345, 10.115], [7.236, 4.012, 11.209], [1.428, 4.012, 11.208], [4.331, 1.038, 11.322], [7.198, 1.075, 11.342], [1.466, 1.075, 11.343], [7.254, 6.859, 11.371], [1.414, 6.86, 11.373], [4.332, 3.941, 11.374], [4.334, 6.785, 11.416], [5.831, 2.525, 12.658], [2.833, 2.527, 12.658], [8.67, 2.586, 12.698], [8.67, 5.322, 12.781], [2.785, 5.415, 12.787], [5.881, 5.416, 12.789], [8.671, 8.353, 12.832], [5.777, 8.275, 12.882], [2.887, 8.276, 12.884], [4.332, 3.959, 14.144], [4.331, 1.11, 14.165], [7.231, 1.107, 14.2], [1.442, 1.107, 14.205], [1.446, 3.936, 14.215], [7.226, 3.935, 14.212], [7.267, 6.851, 14.225], [1.405, 6.85, 14.229], [4.332, 6.816, 14.22], [8.672, 8.326, 15.648], [8.672, 5.386, 15.66], [8.672, 2.52, 15.661], [5.776, 8.312, 15.634], [5.78, 5.393, 15.619], [5.761, 2.517, 15.615], [2.889, 8.307, 15.651], [2.886, 5.393, 15.629], [2.904, 2.521, 15.632], [1.447, 1.08, 17.066], [1.445, 6.855, 17.058], [1.452, 3.957, 17.072], [7.218, 1.08, 17.061], [7.218, 6.863, 17.042], [7.211, 3.949, 17.057], [4.337, 1.076, 17.056], [4.342, 6.857, 17.047], [4.342, 3.956, 17.052], [8.653, 8.298, 18.486], [8.645, 5.412, 18.457], [8.652, 2.519, 18.495], [5.782, 8.318, 18.481], [5.781, 5.411, 18.453], [5.778, 2.5, 18.498], [2.898, 8.3, 18.464], [2.917, 5.412, 18.469], [2.904, 2.516, 18.48]]}, "structure_relaxed_in_r2scan": {"lattice_angstrom": [[8.672, 0.0, 0.0], [0.0, 8.672, 0.0], [-3.255, -1.099, 35.712]], "species": ["Ga", "Ga", "Ga", "Ga", "Ga", "Ga", "Ga", "Ga", "Ga", "Ni", "Ni", "Ni", "Ni", "Ni", "Ni", "Ni", "Ni", "Ni", "Ga", "Ga", "Ga", "Ga", "Ga", "Ga", "Ga", "Ga", "Ga", "Ni", "Ga", "Ga", "Sb", "Sb", "Sb", "Sb", "Ga", "Ga", "Ga", "Ga", "Sb", "Sb", "Sb", "Sb", "Ga", "Ga", "Ga", "Ga", "Sb", "Sb", "Sb", "Sb", "Ga", "Ga", "Ga", "Ga", "Sb", "Sb", "Sb", "Sb", "Ga", "Ga", "Ga", "Ga", "Sb", "Sb", "Sb", "Sb", "Ga", "Ga", "Ga", "Ga", "Sb", "Sb", "Sb", "Sb", "Ga", "Ga", "Ga", "Ga", "Sb", "Sb", "Sb", "Sb", "Ga", "Ga", "Ni", "Ga", "Ga", "Ga", "Ga", "Ga", "Ga", "Ga", "Ga", "Ga", "Ni", "Ni", "Ni", "Ni", "Ni", "Ni", "Ni", "Ni", "Ni", "Ga", "Ga", "Ga", "Ga", "Ga", "Ga", "Ga", "Ga", "Ga", "Ni", "Ni", "Ni", "Ni", "Ni", "Ni", "Ni", "Ni", "Ni", "Ga", "Ga", "Ga", "Ga", "Ga", "Ga", "Ga", "Ga", "Ga", "Ni", "Ni", "Ni", "Ni", "Ni", "Ni", "Ni", "Ni", "Ni"], "cartesian_positions_angstrom": [[4.662, 2.164, -15.763], [4.704, 5.131, -15.782], [4.705, 7.894, -15.788], [1.743, 5.06, -15.768], [1.746, 7.971, -15.767], [7.645, 7.967, -15.749], [7.642, 5.065, -15.753], [7.616, 2.16, -15.715], [1.8, 2.163, -15.71], [6.104, 3.641, -14.443], [6.104, 0.702, -14.421], [6.234, 6.513, -14.402], [3.267, 3.756, -14.367], [3.28, 0.587, -14.365], [3.125, 6.514, -14.376], [0.431, 6.511, -14.212], [0.365, 3.668, -14.199], [0.364, 0.679, -14.166], [4.617, 2.177, -12.991], [4.69, 5.132, -12.945], [4.686, 7.881, -12.934], [1.83, 2.175, -12.983], [7.594, 5.05, -12.893], [7.593, 7.967, -12.884], [7.538, 2.179, -12.913], [1.857, 5.071, -12.781], [1.857, 7.949, -12.774], [6.18, 6.504, -11.66], [6.033, 2.173, -10.882], [3.052, 2.171, -10.811], [2.214, 4.579, -10.048], [2.225, 8.436, -10.044], [6.481, 8.401, -9.966], [6.479, 4.613, -9.963], [0.028, 4.363, -8.49], [0.032, 8.648, -8.492], [4.347, 8.554, -8.4], [4.341, 4.457, -8.404], [4.328, 6.504, -6.786], [4.324, 2.17, -6.96], [0.02, 6.506, -6.902], [0.005, 2.168, -6.957], [6.504, 2.168, -5.366], [6.504, 6.504, -5.366], [2.168, 2.168, -5.366], [2.168, 6.504, -5.366], [6.504, 4.336, -3.833], [6.504, 8.672, -3.833], [2.168, 4.336, -3.833], [2.168, 8.672, -3.833], [0.0, 0.0, -2.3], [0.0, 4.336, -2.3], [4.336, 0.0, -2.3], [4.336, 4.336, -2.3], [0.0, 2.168, -0.766], [0.0, 6.504, -0.766], [4.336, 2.168, -0.766], [4.336, 6.504, -0.766], [2.168, 6.504, 0.766], [2.168, 2.168, 0.766], [6.504, 6.504, 0.766], [6.504, 2.168, 0.766], [2.168, 8.672, 2.3], [2.168, 4.336, 2.3], [6.504, 8.672, 2.3], [6.504, 4.336, 2.3], [4.336, 4.336, 3.833], [4.336, 0.0, 3.833], [0.0, 4.336, 3.833], [0.0, 0.0, 3.833], [4.336, 6.504, 5.366], [4.336, 2.168, 5.366], [0.0, 6.504, 5.366], [0.0, 2.168, 5.366], [6.516, 2.192, 6.933], [6.572, 6.511, 6.89], [2.157, 2.197, 6.934], [2.1, 6.519, 6.888], [6.768, 8.657, 8.43], [1.902, 8.662, 8.435], [1.927, 4.38, 8.5], [6.748, 4.369, 8.505], [4.337, 5.19, 9.274], [4.337, 8.213, 9.353], [8.667, 8.334, 10.109], [7.232, 4.011, 11.234], [1.439, 4.011, 11.226], [4.341, 1.04, 11.381], [7.214, 1.078, 11.339], [1.456, 1.077, 11.331], [7.292, 6.848, 11.389], [1.374, 6.845, 11.378], [4.336, 3.977, 11.447], [4.339, 6.768, 11.438], [5.846, 2.523, 12.662], [2.825, 2.522, 12.628], [8.673, 2.586, 12.669], [8.676, 5.284, 12.816], [2.747, 5.438, 12.814], [5.921, 5.426, 12.816], [8.675, 8.388, 12.847], [5.802, 8.26, 12.89], [2.865, 8.261, 12.869], [4.325, 3.958, 14.162], [4.322, 1.101, 14.166], [7.23, 1.122, 14.204], [1.455, 1.125, 14.2], [1.457, 3.907, 14.218], [7.227, 3.905, 14.22], [7.294, 6.862, 14.228], [1.383, 6.862, 14.234], [4.326, 6.818, 14.209], [8.682, 8.368, 15.636], [8.669, 5.343, 15.662], [8.682, 2.519, 15.706], [5.775, 8.311, 15.64], [5.811, 5.41, 15.582], [5.756, 2.499, 15.622], [2.882, 8.308, 15.655], [2.858, 5.407, 15.615], [2.903, 2.509, 15.65], [1.442, 1.076, 17.108], [1.434, 6.845, 17.08], [1.466, 3.971, 17.108], [7.229, 1.079, 17.107], [7.231, 6.877, 17.05], [7.194, 3.934, 17.079], [4.329, 1.069, 17.077], [4.337, 6.852, 17.05], [4.341, 3.968, 17.048], [8.666, 8.27, 18.542], [8.6, 5.408, 18.498], [8.668, 2.549, 18.575], [5.768, 8.317, 18.505], [5.78, 5.42, 18.453], [5.759, 2.493, 18.532], [2.9, 8.292, 18.503], [2.961, 5.42, 18.524], [2.902, 2.516, 18.517]]}}, {"contact_face": "(100)", "contact_strains_percent": [-4.7, -4.7], "area_angstrom2": 37.6, "formula": "Ga43Ni22Sb18", "electron_barrier_eV": 0.51, "hole_barrier_eV": 0.03, "interface_energy_J_per_m2": 0.86, "k_mesh": [4, 4, 1], "largest_force_eV_per_angstrom": 0.069, "relaxation_settled": true, "thickest_mixed_layer_angstrom": 0.0, "contact_atoms": 47, "contact_atoms_over_3.6_angstrom_from_the_semiconductors": 35, "structure_from_the_learned_potential": {"lattice_angstrom": [[4.336, 4.336, 0.0], [-4.336, 4.336, 0.0], [-1.441, -1.522, 43.2]], "species": ["Ga", "Ga", "Ga", "Ga", "Ga", "Ni", "Ni", "Ni", "Ni", "Ni", "Ga", "Ga", "Ga", "Ga", "Ga", "Ni", "Ga", "Sb", "Sb", "Ga", "Ga", "Sb", "Sb", "Ga", "Ga", "Sb", "Sb", "Ga", "Ga", "Sb", "Sb", "Ga", "Ga", "Sb", "Sb", "Ga", "Ga", "Sb", "Sb", "Ga", "Ga", "Sb", "Sb", "Ga", "Ga", "Sb", "Sb", "Ga", "Ga", "Sb", "Sb", "Ga", "Ni", "Ga", "Ga", "Ga", "Ga", "Ga", "Ni", "Ni", "Ni", "Ni", "Ni", "Ga", "Ga", "Ga", "Ga", "Ga", "Ni", "Ni", "Ni", "Ni", "Ni", "Ga", "Ga", "Ga", "Ga", "Ga", "Ni", "Ni", "Ni", "Ni", "Ni"], "cartesian_positions_angstrom": [[0.162, 7.003, -19.229], [-1.545, 1.764, -19.226], [-0.703, 4.379, -19.214], [1.933, 3.514, -19.218], [-3.294, 5.225, -19.212], [1.02, 5.274, -17.725], [0.194, 2.646, -17.694], [3.653, 4.383, -17.632], [-1.564, 6.086, -17.619], [-2.412, 3.49, -17.632], [1.899, 3.495, -16.138], [-1.581, 1.79, -16.098], [0.185, 6.964, -16.076], [-0.708, 4.359, -16.077], [-3.272, 5.253, -16.046], [3.611, 4.417, -14.674], [0.781, 4.334, -14.004], [0.005, 6.756, -13.096], [-0.048, 1.958, -13.058], [-2.18, 6.408, -11.549], [-2.171, 2.276, -11.498], [2.128, 4.333, -10.064], [-2.126, 4.353, -9.898], [4.293, 4.341, -8.478], [0.05, 4.334, -8.406], [-0.001, 2.154, -6.902], [0.002, 6.521, -6.908], [-2.168, 2.168, -5.366], [2.168, 2.168, -5.366], [-2.168, 4.336, -3.833], [2.168, 4.336, -3.833], [0.0, 0.0, -2.3], [0.0, 4.336, -2.3], [0.0, 2.168, -0.766], [0.0, 6.504, -0.766], [-2.168, 2.168, 0.766], [2.168, 2.168, 0.766], [-2.168, 4.336, 2.3], [2.168, 4.336, 2.3], [0.0, 0.0, 3.833], [0.0, 4.336, 3.833], [0.0, 2.168, 5.366], [0.0, 6.504, 5.366], [-2.17, 2.118, 6.887], [2.169, 2.204, 6.926], [-2.154, 4.296, 8.364], [2.163, 4.365, 8.527], [-4.232, 4.34, 9.967], [-0.098, 4.348, 10.014], [-0.215, 6.548, 11.525], [0.247, 2.167, 11.563], [2.159, 5.732, 12.472], [2.242, 2.882, 13.143], [-1.256, 5.432, 14.514], [0.451, 1.979, 14.545], [-2.149, 2.872, 14.551], [-0.387, 8.081, 14.568], [1.325, 4.602, 14.604], [-0.422, 3.731, 16.089], [-3.021, 4.576, 16.1], [2.209, 2.846, 16.101], [0.472, 6.307, 16.162], [3.099, 5.479, 16.198], [-1.283, 5.459, 17.682], [1.342, 4.569, 17.686], [-2.132, 2.87, 17.684], [-0.406, 8.042, 17.696], [0.496, 2.001, 17.695], [-0.4, 3.73, 19.258], [3.082, 5.462, 19.236], [2.198, 2.853, 19.305], [-2.997, 4.585, 19.271], [0.472, 6.316, 19.247], [1.34, 4.601, 20.835], [0.454, 1.988, 20.839], [-0.391, 8.063, 20.829], [-1.258, 5.446, 20.836], [-2.125, 2.848, 20.834], [-0.401, 3.732, 22.428], [3.078, 5.458, 22.434], [2.207, 2.853, 22.366], [-3.007, 4.584, 22.405], [0.477, 6.327, 22.405]]}, "structure_relaxed_in_r2scan": {"lattice_angstrom": [[4.336, 4.336, 0.0], [-4.336, 4.336, 0.0], [-1.448, -1.534, 43.18]], "species": ["Ga", "Ga", "Ga", "Ga", "Ga", "Ni", "Ni", "Ni", "Ni", "Ni", "Ga", "Ga", "Ga", "Ga", "Ga", "Ni", "Ga", "Sb", "Sb", "Ga", "Ga", "Sb", "Sb", "Ga", "Ga", "Sb", "Sb", "Ga", "Ga", "Sb", "Sb", "Ga", "Ga", "Sb", "Sb", "Ga", "Ga", "Sb", "Sb", "Ga", "Ga", "Sb", "Sb", "Ga", "Ga", "Sb", "Sb", "Ga", "Ga", "Sb", "Sb", "Ga", "Ni", "Ga", "Ga", "Ga", "Ga", "Ga", "Ni", "Ni", "Ni", "Ni", "Ni", "Ga", "Ga", "Ga", "Ga", "Ga", "Ni", "Ni", "Ni", "Ni", "Ni", "Ga", "Ga", "Ga", "Ga", "Ga", "Ni", "Ni", "Ni", "Ni", "Ni"], "cartesian_positions_angstrom": [[0.162, 7.036, -19.212], [-1.538, 1.755, -19.208], [-0.712, 4.395, -19.195], [1.97, 3.518, -19.19], [-3.299, 5.218, -19.189], [1.019, 5.296, -17.728], [0.21, 2.656, -17.694], [3.659, 4.381, -17.514], [-1.564, 6.096, -17.564], [-2.408, 3.489, -17.591], [1.879, 3.507, -16.094], [-1.562, 1.81, -16.062], [0.205, 6.945, -16.04], [-0.687, 4.366, -16.099], [-3.256, 5.265, -16.03], [3.623, 4.414, -14.656], [0.756, 4.328, -14.004], [-0.009, 6.743, -13.088], [-0.063, 1.955, -13.044], [-2.195, 6.402, -11.537], [-2.185, 2.259, -11.483], [2.118, 4.323, -10.054], [-2.128, 4.345, -9.886], [4.292, 4.341, -8.478], [0.043, 4.329, -8.395], [-0.003, 2.153, -6.897], [0.002, 6.518, -6.906], [-2.168, 2.168, -5.366], [2.168, 2.168, -5.366], [-2.168, 4.336, -3.833], [2.168, 4.336, -3.833], [0.0, 0.0, -2.3], [0.0, 4.336, -2.3], [0.0, 2.168, -0.766], [0.0, 6.504, -0.766], [-2.168, 2.168, 0.766], [2.168, 2.168, 0.766], [-2.168, 4.336, 2.3], [2.168, 4.336, 2.3], [0.0, 0.0, 3.833], [0.0, 4.336, 3.833], [0.0, 2.168, 5.366], [0.0, 6.504, 5.366], [-2.173, 2.121, 6.876], [2.171, 2.206, 6.928], [-2.164, 4.297, 8.351], [2.153, 4.374, 8.52], [-4.249, 4.347, 9.952], [-0.106, 4.358, 9.999], [-0.209, 6.558, 11.511], [0.232, 2.172, 11.555], [2.157, 5.741, 12.477], [2.242, 2.867, 13.127], [-1.241, 5.418, 14.506], [0.432, 1.962, 14.518], [-2.136, 2.838, 14.578], [-0.362, 8.063, 14.527], [1.343, 4.614, 14.573], [-0.411, 3.731, 16.051], [-3.021, 4.57, 16.046], [2.22, 2.83, 15.992], [0.482, 6.295, 16.158], [3.118, 5.47, 16.22], [-1.291, 5.473, 17.669], [1.345, 4.54, 17.666], [-2.13, 2.88, 17.669], [-0.41, 8.026, 17.69], [0.534, 1.991, 17.679], [-0.396, 3.726, 19.239], [3.088, 5.462, 19.177], [2.187, 2.845, 19.368], [-2.974, 4.57, 19.3], [0.476, 6.312, 19.238], [1.346, 4.617, 20.836], [0.426, 1.979, 20.828], [-0.386, 8.072, 20.813], [-1.237, 5.426, 20.839], [-2.115, 2.825, 20.829], [-0.408, 3.713, 22.449], [3.081, 5.451, 22.47], [2.208, 2.847, 22.293], [-3.003, 4.584, 22.37], [0.482, 6.329, 22.388]]}}, {"contact_face": "(100)", "contact_strains_percent": [6.5, 6.5], "area_angstrom2": 37.6, "formula": "Ga38Ni18Sb18", "electron_barrier_eV": 0.34, "hole_barrier_eV": 0.2, "interface_energy_J_per_m2": 0.79, "k_mesh": [4, 4, 1], "largest_force_eV_per_angstrom": 0.103, "relaxation_settled": true, "thickest_mixed_layer_angstrom": 0.0, "contact_atoms": 38, "contact_atoms_over_3.6_angstrom_from_the_semiconductors": 26, "structure_from_the_learned_potential": {"lattice_angstrom": [[4.336, 4.336, 0.0], [-4.336, 4.336, 0.0], [2.149, -2.177, 40.932]], "species": ["Ni", "Ni", "Ni", "Ni", "Ga", "Ga", "Ga", "Ga", "Ni", "Ga", "Sb", "Sb", "Ga", "Ga", "Sb", "Sb", "Ga", "Ga", "Sb", "Sb", "Ga", "Ga", "Sb", "Sb", "Ga", "Ga", "Sb", "Sb", "Ga", "Ga", "Sb", "Sb", "Ga", "Ga", "Sb", "Sb", "Ga", "Ga", "Sb", "Sb", "Ga", "Ga", "Sb", "Sb", "Ga", "Ni", "Ga", "Ga", "Ga", "Ga", "Ni", "Ni", "Ni", "Ni", "Ga", "Ga", "Ga", "Ga", "Ni", "Ni", "Ni", "Ni", "Ga", "Ga", "Ga", "Ga", "Ni", "Ni", "Ni", "Ni", "Ga", "Ga", "Ga", "Ga"], "cartesian_positions_angstrom": [[-0.011, 4.341, -17.339], [-2.115, 2.17, -17.315], [-2.115, 6.503, -17.315], [-4.331, 4.342, -16.896], [0.057, 6.376, -15.968], [0.053, 2.308, -15.97], [2.14, 4.336, -15.776], [-2.109, 4.343, -15.772], [0.017, 4.34, -14.682], [-4.336, 4.339, -14.306], [-0.001, 2.391, -13.047], [-0.001, 6.289, -13.046], [2.164, 6.509, -11.517], [2.165, 2.172, -11.518], [2.2, 4.34, -9.983], [-2.196, 4.34, -9.982], [0.002, 4.339, -8.468], [-4.335, 4.339, -8.413], [0.0, 2.182, -6.904], [0.0, 6.495, -6.905], [-2.168, 2.168, -5.366], [2.168, 2.168, -5.366], [-2.168, 4.336, -3.833], [2.168, 4.336, -3.833], [0.0, 0.0, -2.3], [0.0, 4.336, -2.3], [0.0, 2.168, -0.766], [0.0, 6.504, -0.766], [-2.168, 2.168, 0.766], [2.168, 2.168, 0.766], [-2.168, 4.336, 2.3], [2.168, 4.336, 2.3], [0.0, 0.0, 3.833], [0.0, 4.336, 3.833], [0.0, 2.168, 5.366], [0.0, 6.504, 5.366], [-2.168, 2.165, 6.884], [2.168, 2.165, 6.919], [2.166, 4.357, 8.444], [-2.17, 4.308, 8.444], [4.333, 4.334, 9.979], [-0.002, 4.333, 9.979], [-0.218, 6.5, 11.507], [0.22, 2.164, 11.508], [2.166, 6.493, 12.766], [-2.166, 6.493, 13.144], [2.174, 4.282, 14.235], [-2.162, 4.37, 14.236], [-0.129, 6.477, 14.433], [0.137, 2.141, 14.432], [2.175, 6.505, 15.353], [-0.003, 8.647, 15.78], [-0.001, 4.309, 15.781], [2.173, 2.175, 15.803], [-2.167, 4.292, 16.988], [2.17, 4.375, 16.99], [0.041, 6.487, 17.06], [-0.032, 2.15, 17.06], [-2.164, 6.496, 18.383], [0.002, 4.321, 18.396], [0.004, 8.657, 18.396], [2.172, 6.498, 18.352], [2.175, 4.328, 19.679], [0.002, 6.493, 19.717], [0.004, 2.157, 19.717], [-2.161, 4.33, 19.679], [-2.166, 6.495, 21.014], [0.011, 4.328, 21.001], [0.011, 8.66, 21.001], [2.165, 6.495, 21.05], [2.188, 4.364, 22.336], [0.033, 6.497, 22.41], [-0.048, 2.16, 22.403], [-2.148, 4.296, 22.336]]}, "structure_relaxed_in_r2scan": {"lattice_angstrom": [[4.336, 4.336, 0.0], [-4.336, 4.336, 0.0], [2.152, -2.178, 40.803]], "species": ["Ni", "Ni", "Ni", "Ni", "Ga", "Ga", "Ga", "Ga", "Ni", "Ga", "Sb", "Sb", "Ga", "Ga", "Sb", "Sb", "Ga", "Ga", "Sb", "Sb", "Ga", "Ga", "Sb", "Sb", "Ga", "Ga", "Sb", "Sb", "Ga", "Ga", "Sb", "Sb", "Ga", "Ga", "Sb", "Sb", "Ga", "Ga", "Sb", "Sb", "Ga", "Ga", "Sb", "Sb", "Ga", "Ni", "Ga", "Ga", "Ga", "Ga", "Ni", "Ni", "Ni", "Ni", "Ga", "Ga", "Ga", "Ga", "Ni", "Ni", "Ni", "Ni", "Ga", "Ga", "Ga", "Ga", "Ni", "Ni", "Ni", "Ni", "Ga", "Ga", "Ga", "Ga"], "cartesian_positions_angstrom": [[-0.084, 4.34, -17.313], [-2.059, 2.169, -17.227], [-2.059, 6.491, -17.225], [-4.367, 4.334, -16.853], [0.109, 6.368, -15.943], [0.107, 2.303, -15.946], [2.113, 4.332, -15.737], [-2.1, 4.333, -15.729], [0.01, 4.334, -14.639], [-4.34, 4.334, -14.309], [-0.011, 2.372, -13.04], [-0.011, 6.296, -13.039], [2.156, 6.504, -11.511], [2.156, 2.169, -11.511], [2.196, 4.336, -9.973], [-2.197, 4.336, -9.974], [-0.0, 4.338, -8.464], [-4.336, 4.338, -8.407], [-0.0, 2.18, -6.901], [-0.0, 6.495, -6.901], [-2.168, 2.168, -5.366], [2.168, 2.168, -5.366], [-2.168, 4.336, -3.833], [2.168, 4.336, -3.833], [0.0, 0.0, -2.3], [0.0, 4.336, -2.3], [0.0, 2.168, -0.766], [0.0, 6.504, -0.766], [-2.168, 2.168, 0.766], [2.168, 2.168, 0.766], [-2.168, 4.336, 2.3], [2.168, 4.336, 2.3], [0.0, 0.0, 3.833], [0.0, 4.336, 3.833], [0.0, 2.168, 5.366], [0.0, 6.504, 5.366], [-2.168, 2.167, 6.889], [2.168, 2.167, 6.926], [2.168, 4.36, 8.451], [-2.168, 4.31, 8.45], [4.336, 4.34, 9.994], [-0.0, 4.34, 9.994], [-0.203, 6.507, 11.53], [0.206, 2.171, 11.53], [2.169, 6.495, 12.802], [-2.166, 6.496, 13.135], [2.176, 4.266, 14.235], [-2.161, 4.395, 14.24], [-0.136, 6.448, 14.449], [0.136, 2.111, 14.445], [2.168, 6.521, 15.346], [0.01, 8.614, 15.737], [0.018, 4.279, 15.736], [2.162, 2.214, 15.823], [-2.151, 4.315, 16.956], [2.185, 4.403, 16.964], [0.019, 6.458, 17.043], [-0.042, 2.123, 17.04], [-2.189, 6.528, 18.363], [0.031, 4.285, 18.371], [0.036, 8.626, 18.372], [2.15, 6.535, 18.246], [2.209, 4.385, 19.64], [0.005, 6.472, 19.683], [-0.071, 2.136, 19.683], [-2.126, 4.31, 19.641], [-2.224, 6.511, 20.959], [0.074, 4.311, 20.95], [0.07, 8.64, 20.95], [2.098, 6.508, 21.083], [2.237, 4.363, 22.277], [-0.012, 6.486, 22.366], [-0.099, 2.15, 22.351], [-2.098, 4.308, 22.275]]}}, {"contact_face": "(110)", "contact_strains_percent": [6.5, 0.4], "area_angstrom2": 75.2, "formula": "Ga74Ni42Sb34", "electron_barrier_eV": 0.4, "hole_barrier_eV": 0.14, "interface_energy_J_per_m2": 0.74, "rough_electron_barriers_at_the_semiconductors_upper_and_lower_faces_from_the_field_in_its_middle_eV": [0.59, 0.21], "k_mesh": [4, 4, 1], "largest_force_eV_per_angstrom": 0.044, "relaxation_settled": true, "thickest_mixed_layer_angstrom": 0.0, "contact_atoms": 84, "contact_atoms_over_3.6_angstrom_from_the_semiconductors": 62, "structure_from_the_learned_potential": {"lattice_angstrom": [[8.672, 0.0, 0.0], [0.0, 8.672, 0.0], [-4.101, -3.608, 39.497]], "species": ["Ga", "Ga", "Ga", "Ga", "Ga", "Ga", "Ni", "Ni", "Ni", "Ni", "Ni", "Ni", "Ni", "Ni", "Ni", "Ni", "Ga", "Ga", "Ga", "Ga", "Ga", "Ga", "Ni", "Ni", "Sb", "Sb", "Sb", "Sb", "Ga", "Ga", "Ga", "Ga", "Sb", "Sb", "Sb", "Sb", "Ga", "Ga", "Ga", "Ga", "Sb", "Sb", "Sb", "Sb", "Ga", "Ga", "Ga", "Ga", "Sb", "Sb", "Sb", "Sb", "Ga", "Ga", "Ga", "Ga", "Sb", "Sb", "Sb", "Sb", "Ga", "Ga", "Ga", "Ga", "Sb", "Sb", "Sb", "Sb", "Ga", "Ga", "Ga", "Ga", "Sb", "Sb", "Sb", "Sb", "Ga", "Ga", "Ga", "Ga", "Sb", "Sb", "Sb", "Sb", "Ga", "Ga", "Ga", "Ga", "Sb", "Sb", "Ni", "Ni", "Ga", "Ga", "Ga", "Ga", "Ga", "Ga", "Ni", "Ni", "Ni", "Ni", "Ni", "Ni", "Ni", "Ni", "Ni", "Ni", "Ga", "Ga", "Ga", "Ga", "Ga", "Ga", "Ni", "Ga", "Ni", "Ga", "Ni", "Ga", "Ni", "Ga", "Ni", "Ga", "Ni", "Ga", "Ni", "Ga", "Ni", "Ga", "Ni", "Ga", "Ni", "Ga", "Ni", "Ga", "Ni", "Ga", "Ni", "Ga", "Ni", "Ga", "Ni", "Ga", "Ni", "Ga", "Ni", "Ga", "Ni", "Ga"], "cartesian_positions_angstrom": [[4.311, 4.337, -17.278], [8.647, 4.337, -17.278], [8.578, 7.22, -17.205], [4.243, 7.219, -17.206], [4.25, 1.425, -17.203], [8.586, 1.425, -17.203], [6.241, 8.648, -17.33], [1.906, 8.648, -17.33], [6.48, 2.89, -17.292], [2.139, 5.776, -17.291], [2.143, 2.89, -17.293], [6.476, 5.775, -17.291], [8.391, 5.689, -15.263], [4.062, 2.967, -15.275], [4.056, 5.689, -15.263], [8.399, 2.966, -15.275], [2.172, 7.224, -15.318], [2.178, 1.428, -15.329], [6.515, 1.427, -15.329], [6.507, 7.223, -15.319], [6.269, 4.328, -15.185], [1.931, 4.328, -15.187], [0.278, 8.672, -14.964], [4.614, -0.0, -14.964], [0.013, 1.779, -13.094], [4.345, 6.899, -13.091], [0.009, 6.899, -13.091], [4.349, 1.778, -13.094], [6.514, 6.633, -11.522], [2.177, 6.633, -11.523], [6.517, 2.043, -11.525], [2.18, 2.043, -11.525], [2.185, 4.338, -10.129], [6.521, 4.338, -10.129], [6.491, 8.675, -9.844], [2.154, 8.675, -9.845], [0.013, 4.337, -8.533], [4.349, 4.337, -8.533], [8.661, 0.002, -8.338], [4.324, 0.002, -8.339], [4.337, 6.463, -6.908], [4.337, 2.211, -6.906], [0.001, 6.463, -6.908], [0.001, 2.212, -6.906], [6.504, 2.168, -5.366], [6.504, 6.504, -5.366], [2.168, 2.168, -5.366], [2.168, 6.504, -5.366], [6.504, 4.336, -3.833], [6.504, 8.672, -3.833], [2.168, 4.336, -3.833], [2.168, 8.672, -3.833], [0.0, 0.0, -2.3], [0.0, 4.336, -2.3], [4.336, 0.0, -2.3], [4.336, 4.336, -2.3], [0.0, 2.168, -0.766], [0.0, 6.504, -0.766], [4.336, 2.168, -0.766], [4.336, 6.504, -0.766], [2.168, 6.504, 0.766], [2.168, 2.168, 0.766], [6.504, 6.504, 0.766], [6.504, 2.168, 0.766], [2.168, 8.672, 2.3], [2.168, 4.336, 2.3], [6.504, 8.672, 2.3], [6.504, 4.336, 2.3], [4.336, 4.336, 3.833], [4.336, 0.0, 3.833], [0.0, 4.336, 3.833], [0.0, 0.0, 3.833], [4.336, 6.504, 5.366], [4.336, 2.168, 5.366], [0.0, 6.504, 5.366], [0.0, 2.168, 5.366], [6.505, 2.165, 6.845], [6.508, 6.501, 6.97], [2.168, 2.165, 6.845], [2.172, 6.501, 6.97], [6.457, 4.212, 8.468], [2.12, 4.212, 8.468], [2.116, 0.118, 8.469], [6.453, 0.118, 8.47], [8.592, 3.639, 10.052], [4.256, 3.639, 10.052], [8.587, 0.703, 10.05], [4.251, 0.703, 10.05], [4.779, 6.503, 10.425], [0.443, 6.504, 10.425], [4.246, 2.169, 11.999], [8.582, 2.169, 11.999], [2.464, 6.503, 12.13], [6.8, 6.504, 12.13], [6.461, 3.531, 12.22], [6.461, 0.803, 12.215], [2.125, 3.531, 12.22], [2.125, 0.803, 12.215], [8.587, 4.727, 12.274], [8.589, 8.28, 12.266], [4.253, 8.28, 12.266], [4.251, 4.727, 12.274], [6.624, 7.919, 14.144], [2.258, 5.092, 14.142], [6.594, 5.092, 14.142], [2.288, 7.919, 14.144], [6.935, 2.156, 14.34], [2.599, 2.156, 14.34], [0.18, 6.504, 14.107], [4.516, 6.504, 14.107], [4.631, 0.769, 14.285], [4.625, 3.556, 14.287], [0.294, 0.768, 14.284], [0.289, 3.556, 14.287], [0.522, 7.884, 16.24], [2.662, 6.504, 16.176], [4.858, 7.883, 16.24], [6.998, 6.504, 16.176], [0.402, 2.16, 16.269], [2.591, 0.665, 16.231], [4.737, 2.16, 16.27], [6.927, 0.665, 16.231], [0.533, 5.116, 16.246], [2.592, 3.658, 16.224], [4.869, 5.116, 16.246], [6.929, 3.658, 16.224], [6.994, 7.921, 18.231], [0.502, 6.495, 18.261], [2.658, 7.921, 18.231], [4.838, 6.495, 18.261], [6.888, 2.158, 18.206], [0.419, 0.699, 18.234], [2.552, 2.157, 18.206], [4.755, 0.699, 18.235], [7.107, 5.084, 18.197], [0.454, 3.63, 18.236], [2.77, 5.085, 18.197], [4.79, 3.63, 18.236], [4.667, 7.935, 20.249], [6.786, 6.494, 20.228], [0.33, 7.935, 20.248], [2.45, 6.495, 20.228], [4.72, 2.177, 20.227], [6.856, 0.722, 20.217], [0.384, 2.176, 20.226], [2.519, 0.722, 20.218], [4.51, 5.049, 20.285], [6.803, 3.613, 20.2], [0.174, 5.049, 20.285], [2.467, 3.613, 20.2]]}, "structure_relaxed_in_r2scan": {"lattice_angstrom": [[8.672, 0.0, 0.0], [0.0, 8.672, 0.0], [-3.821, -3.606, 39.494]], "species": ["Ga", "Ga", "Ga", "Ga", "Ga", "Ga", "Ni", "Ni", "Ni", "Ni", "Ni", "Ni", "Ni", "Ni", "Ni", "Ni", "Ga", "Ga", "Ga", "Ga", "Ga", "Ga", "Ni", "Ni", "Sb", "Sb", "Sb", "Sb", "Ga", "Ga", "Ga", "Ga", "Sb", "Sb", "Sb", "Sb", "Ga", "Ga", "Ga", "Ga", "Sb", "Sb", "Sb", "Sb", "Ga", "Ga", "Ga", "Ga", "Sb", "Sb", "Sb", "Sb", "Ga", "Ga", "Ga", "Ga", "Sb", "Sb", "Sb", "Sb", "Ga", "Ga", "Ga", "Ga", "Sb", "Sb", "Sb", "Sb", "Ga", "Ga", "Ga", "Ga", "Sb", "Sb", "Sb", "Sb", "Ga", "Ga", "Ga", "Ga", "Sb", "Sb", "Sb", "Sb", "Ga", "Ga", "Ga", "Ga", "Sb", "Sb", "Ni", "Ni", "Ga", "Ga", "Ga", "Ga", "Ga", "Ga", "Ni", "Ni", "Ni", "Ni", "Ni", "Ni", "Ni", "Ni", "Ni", "Ni", "Ga", "Ga", "Ga", "Ga", "Ga", "Ga", "Ni", "Ga", "Ni", "Ga", "Ni", "Ga", "Ni", "Ga", "Ni", "Ga", "Ni", "Ga", "Ni", "Ga", "Ni", "Ga", "Ni", "Ga", "Ni", "Ga", "Ni", "Ga", "Ni", "Ga", "Ni", "Ga", "Ni", "Ga", "Ni", "Ga", "Ni", "Ga", "Ni", "Ga", "Ni", "Ga"], "cartesian_positions_angstrom": [[4.3, 4.334, -17.278], [8.636, 4.334, -17.278], [8.544, 7.218, -17.221], [4.209, 7.218, -17.221], [4.207, 1.428, -17.22], [8.543, 1.428, -17.22], [6.162, 8.644, -17.356], [1.825, 8.644, -17.356], [6.48, 2.914, -17.288], [2.18, 5.753, -17.297], [2.144, 2.914, -17.289], [6.516, 5.753, -17.297], [8.386, 5.702, -15.269], [4.098, 2.95, -15.282], [4.05, 5.702, -15.269], [8.435, 2.95, -15.282], [2.161, 7.239, -15.356], [2.177, 1.412, -15.365], [6.514, 1.411, -15.365], [6.496, 7.239, -15.356], [6.281, 4.326, -15.198], [1.944, 4.326, -15.198], [0.254, 8.676, -14.956], [4.59, 0.004, -14.956], [0.05, 1.761, -13.094], [4.361, 6.914, -13.096], [0.025, 6.914, -13.096], [4.386, 1.761, -13.095], [6.527, 6.636, -11.527], [2.191, 6.636, -11.527], [6.545, 2.041, -11.529], [2.209, 2.041, -11.529], [2.206, 4.338, -10.126], [6.542, 4.338, -10.126], [6.5, 8.674, -9.849], [2.164, 8.674, -9.849], [0.03, 4.336, -8.538], [4.366, 4.336, -8.538], [8.668, 0.002, -8.343], [4.332, 0.002, -8.343], [4.339, 6.462, -6.909], [4.338, 2.212, -6.907], [0.003, 6.462, -6.909], [0.002, 2.212, -6.907], [6.504, 2.168, -5.366], [6.504, 6.504, -5.366], [2.168, 2.168, -5.366], [2.168, 6.504, -5.366], [6.504, 4.336, -3.833], [6.504, 8.672, -3.833], [2.168, 4.336, -3.833], [2.168, 8.672, -3.833], [0.0, 0.0, -2.3], [0.0, 4.336, -2.3], [4.336, 0.0, -2.3], [4.336, 4.336, -2.3], [0.0, 2.168, -0.766], [0.0, 6.504, -0.766], [4.336, 2.168, -0.766], [4.336, 6.504, -0.766], [2.168, 6.504, 0.766], [2.168, 2.168, 0.766], [6.504, 6.504, 0.766], [6.504, 2.168, 0.766], [2.168, 8.672, 2.3], [2.168, 4.336, 2.3], [6.504, 8.672, 2.3], [6.504, 4.336, 2.3], [4.336, 4.336, 3.833], [4.336, 0.0, 3.833], [0.0, 4.336, 3.833], [0.0, 0.0, 3.833], [4.336, 6.504, 5.366], [4.336, 2.168, 5.366], [0.0, 6.504, 5.366], [0.0, 2.168, 5.366], [6.503, 2.166, 6.835], [6.504, 6.5, 6.987], [2.167, 2.167, 6.835], [2.168, 6.5, 6.987], [6.491, 4.203, 8.476], [2.155, 4.204, 8.476], [2.149, 0.125, 8.472], [6.485, 0.125, 8.473], [8.63, 3.637, 10.072], [4.294, 3.637, 10.072], [8.624, 0.697, 10.07], [4.288, 0.697, 10.069], [4.75, 6.506, 10.451], [0.414, 6.506, 10.451], [4.234, 2.169, 12.016], [8.57, 2.169, 12.016], [2.449, 6.511, 12.138], [6.785, 6.512, 12.138], [6.436, 3.501, 12.258], [6.446, 0.833, 12.267], [2.1, 3.501, 12.258], [2.11, 0.833, 12.267], [8.537, 4.72, 12.295], [8.554, 8.287, 12.281], [4.218, 8.287, 12.281], [4.201, 4.72, 12.295], [6.64, 7.938, 14.173], [2.242, 5.072, 14.157], [6.578, 5.072, 14.157], [2.304, 7.938, 14.173], [6.972, 2.17, 14.372], [2.636, 2.17, 14.372], [0.18, 6.506, 14.081], [4.516, 6.506, 14.081], [4.626, 0.772, 14.29], [4.619, 3.553, 14.294], [0.29, 0.772, 14.29], [0.283, 3.553, 14.294], [0.477, 7.865, 16.198], [2.63, 6.502, 16.177], [4.814, 7.865, 16.198], [6.966, 6.502, 16.177], [0.409, 2.17, 16.282], [2.568, 0.669, 16.24], [4.745, 2.17, 16.282], [6.904, 0.669, 16.24], [0.512, 5.126, 16.217], [2.584, 3.658, 16.256], [4.848, 5.126, 16.217], [6.92, 3.658, 16.256], [6.958, 7.92, 18.23], [0.5, 6.498, 18.252], [2.622, 7.92, 18.231], [4.836, 6.498, 18.252], [6.703, 2.132, 18.188], [0.354, 0.687, 18.22], [2.367, 2.132, 18.188], [4.69, 0.687, 18.22], [7.122, 5.115, 18.202], [0.414, 3.645, 18.239], [2.786, 5.116, 18.202], [4.75, 3.645, 18.239], [4.707, 7.942, 20.228], [6.832, 6.511, 20.227], [0.37, 7.942, 20.227], [2.496, 6.511, 20.227], [4.829, 2.172, 20.222], [6.918, 0.724, 20.204], [0.493, 2.172, 20.222], [2.582, 0.723, 20.205], [4.539, 5.057, 20.286], [6.875, 3.597, 20.183], [0.203, 5.058, 20.286], [2.539, 3.597, 20.183]]}}], "notes_on_the_results": {"notes": ["the search could add or remove atoms at the chemical potentials given, as if from a reservoir, and the interface energy includes what that gained; had the two crystals been their only source, with pure elements left over, the same cells would give 0.92 J/m², or less if those elements reacted in turn", "the calculated gap is 0.2 to 0.4 eV narrower than the measured one"]}, "run_times": ["structure search with the learned potential PET-MAD, 4 runs (74 to 150 atoms): 557 to 905 s each on 16 vCPUs (AMD EPYC).", "r²SCAN relaxation in our DFT code, 4 runs (74 to 150 atoms): 72 to 215 s each on 16 vCPUs (AMD EPYC).", "r²SCAN single point in our DFT code (139 atoms): 412 s on 60 vCPUs (AMD EPYC).", "r²SCAN single point in our DFT code, 2 runs (74 to 83 atoms): 102 to 111 s each on 16 vCPUs (AMD EPYC).", "r²SCAN single point in our DFT code (150 atoms): 175 s on 60 vCPUs (AMD EPYC)."]}